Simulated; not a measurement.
{"formula": "BaAg2SiSeS3", "space_group": "P1", "property": "band gap", "method": {"name": "HSE06, without phonons or spin–orbit coupling, but for the values that name the coupling", "program": "dft", "known_error": "In our tests on 80 compounds of Cu or Ag, HSE06 missed the measured gap by 0.35 eV on average, and was usually too narrow."}, "notes": ["Coordinates of k are in the reciprocal axes of the conventional cell."], "structure": {"cell": {"a": 6.281, "b": 6.321, "c": 6.324, "alpha": 112.42, "beta": 115.09, "gamma": 100.22}, "sites": [["Ag", "1a", 0, 0, 0], ["Ag", "1a", 0.4065, 0.3794, 0.0031], ["Ba", "1a", 0.1975, 0.6912, 0.4895], ["Si", "1a", 0.7175, 0.2086, 0.5144], ["Se", "1a", 0.3735, 0.8588, 0.1276], ["S", "1a", 0.0491, 0.1761, 0.514], ["S", "1a", 0.6756, 0.5319, 0.5027], ["S", "1a", 0.7337, 0.2253, 0.8648]], "relaxed_in": "r²SCAN", "starting_structure": "a calculated one from the Open Quantum Materials Database"}, "values": {"band_gap_eV": 1.79, "gap_type": "indirect", "valence_top_at": "zone-boundary point k = (0.5, 0.5, −0.5)", "conduction_bottom_at": "Γ", "least_direct_gap_eV": 2.07, "least_direct_gap_at": "zone-boundary point k = (0.5, 0.5, −0.5)", "band_gap_with_spin_orbit_eV": 1.79}, "ground_state": {"method": "r²SCAN", "program": "dft", "energy_above_hull_meV_per_atom": 6, "band_gap_eV": 1.23, "magnetic_order": "none"}, "notes_on_the_results": {"notes": ["Spin–orbit coupling doesn't change the gap in r²SCAN on this structure, and so is taken not to change HSE06's."]}, "run_times": {"this_property": ["HSE06 single point with band energies (8 atoms, 100 k-points, bands at 1 k-point): 66 s on 16 vCPUs (AMD EPYC).", "r²SCAN+SOC single point with band energies (8 atoms, 4×4×4 k-mesh, with a search for the band edges over many further k-points): 39 s on 16 vCPUs (AMD EPYC).", "Together these used 28 vCPU-minutes.", "Of these, the runs added for a study of the band edges with spin–orbit coupling (methods run: r²SCAN+SOC) used 10 vCPU-minutes.", "A calculation may also rest on runs that weren't added for it."]}}